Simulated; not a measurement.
{"formula": "Zr3Co4Ga2", "space_group": "C2/m", "property": "electric field gradients and quadrupole couplings", "method": {"name": "r²SCAN", "program": "dft", "known_error": "In our tests on 74 crystals, none a known magnet or with a U, 83 quadrupole couplings lay typically 10% from the measured ones, but small ones can be far off, and in four salts with nearly degenerate d orbitals Fe's Mössbauer splittings were mostly 1.6 to 3 times too large."}, "notes": ["The gradients are for atoms at rest. Vzz is the tensor's principal value of largest size. A coupling is the size of eQVzz/h, for the isotope's tabulated quadrupole moment Q (Stone, IAEA, INDC(NDS)-0833, 2021). A site's number counts its element's sites in the structure's order.", "The gradients are those of the magnetic state, whose order, uneven filling of the orbitals or slight distortion can give a site a gradient or an asymmetry that the structure's symmetry forbids. Where it makes a site's atoms differ, the largest is given. An NQR line leaves out the hyperfine field of that order, which would split it.", "The remaining notes are on the crystal's structure and ground state.", "r²SCAN puts the magnetic metals Cr, Fe and Co too low in energy beside many of their compounds, so one that has been made can seem unstable, most of all where that element is among its competing phases.", "r²SCAN can give a metal moments that are too large, or that the real one lacks, and can choose the wrong order."], "caution": "Some of these results are doubtful; see the notes after them.", "structure": {"cell": {"a": 9.029, "b": 4.045, "c": 7.711, "beta": 95.74}, "sites": [["Zr", "2a", 0, 0, 0], ["Zr", "4i", 0.3702, 0, 0.6227], ["Co", "4i", 0.075, 0, 0.6244], ["Co", "4i", 0.27, 0, 0.9146], ["Ga", "4i", 0.3228, 0, 0.2261]], "relaxed_in": "r²SCAN", "starting_structure": "a calculated one from the Alexandria database"}, "values": {"sites": {"Zr1": {"Vzz_1e21_V_per_m2": -7.49, "asymmetry": 0.1, "isotope": "91Zr", "quadrupole_coupling_size_MHz": 31.9, "highest_NQR_line_MHz": 9.54}, "Zr2": {"Vzz_1e21_V_per_m2": -3.75, "asymmetry": 0.6, "isotope": "91Zr", "quadrupole_coupling_size_MHz": 16.0, "highest_NQR_line_MHz": 4.51}, "Co1": {"Vzz_1e21_V_per_m2": 0.97, "asymmetry": 0.54, "isotope": "59Co", "quadrupole_coupling_size_MHz": 9.84, "highest_NQR_line_MHz": 2.04}, "Co2": {"Vzz_1e21_V_per_m2": 1.86, "asymmetry": 0.8, "isotope": "59Co", "quadrupole_coupling_size_MHz": 18.9, "highest_NQR_line_MHz": 3.77}, "Ga": {"Vzz_1e21_V_per_m2": 10.8, "asymmetry": 0.25, "Vzz_axis": "at 72° to its shortest bond (to Co)", "isotope": "69Ga", "quadrupole_coupling_size_MHz": 44.8, "highest_NQR_line_MHz": 22.6}}}, "ground_state": {"method": "r²SCAN", "program": "dft", "energy_above_hull_meV_per_atom": 147, "magnetic_order": "antiferromagnetic"}, "notes_on_the_results": {"notes": ["By Löwdin's projections, Ga's p orbital along the axis of Vzz holds 0.86 electrons, and the two across it 0.96 each on average. These counts move charge from anions to cations, so they compare only between sites with like neighbours, and to about 0.03 electron. In our tests an imbalance of under 0.2 electron followed the gradient poorly.", "At Zr1, Zr2, Co1 and Co2, a coarser mesh of k-points may change the gradient by up to a quarter, or by 0.04 × 10²¹ V/m² where it is small.", "Where the asymmetry is near 1, Vzz's sign and axis say little."]}, "run_times": {"this_property": ["r²SCAN single point with electric field gradients, 2 runs (18 atoms, spin-polarised): 53 s (384 k-points) and 1.8 min (756 k-points) on 16 vCPUs (AMD EPYC).", "r²SCAN single point (18 atoms, 384 k-points, spin-polarised): 82 s on 16 vCPUs (AMD EPYC).", "Together these used 65 vCPU-minutes."]}}